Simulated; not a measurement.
{"formula": "Na3LaBi2S6", "space_group": "C2/m", "property": "refractive index and optical absorption", "method": {"name": "r²SCAN with spin–orbit coupling, by independent particles, with the shift that would give HSE06's gap without the coupling, and without excitons, local fields or phonons", "program": "dft", "known_error": "In our tests it missed 15 measured gaps of compounds of Tl, Pb or Bi by 0.4 eV on average, mostly too low, and eight refractive indices were 4% too high."}, "notes": ["Each transition is smeared by 0.1 eV, which limits how well an onset is placed.", "r²SCAN misplaces the f levels of La, so the transitions from or to them are unreliable.", "The remaining notes are on the crystal's structure and ground state.", "Without spin–orbit coupling, the gap in r²SCAN of a compound of Pb, Bi or Po can be far wider than the real one, as it is in PbTe and Bi₂Te₃.", "With spin–orbit coupling a gap in r²SCAN is usually too narrow, so it needn't be nearer the real one than the gap without."], "values": {"refractive_index_at_long_wavelengths": 2.71, "electronic_permittivity": 7.35, "refractive_index_at_589_nm": 3.1, "refractive_index_at_589_nm_by_polarisation": {"perpendicular to the ab plane": 2.86, "along a": 3.2, "along b": 3.21}, "birefringence_at_long_wavelengths": 0.214, "birefringence_at_589_nm": 0.346, "abbe_number": null, "onset_of_direct_absorption_at_1_per_μm_eV": 2.47, "onset_above_band_gap_eV": 0.17, "onset_of_direct_absorption_at_10_per_μm_eV": 2.62, "direct_absorption_at_589_nm_per_μm": 0, "efficiency_of_an_ideal_solar_cell_0.5_μm_thick_by_direct_absorption_percent": 12.2}, "structure": {"cell": {"a": 7.108, "b": 12.315, "c": 7.106, "beta": 109.43}, "sites": [["Na", "2a", 0, 0, 0], ["Na", "4g", 0, 0.33, 0], ["La", "2d", 0, 0.5, 0.5], ["Bi", "4h", 0, 0.1665, 0.5], ["S", "4i", 0.2405, 0, 0.7395], ["S", "8j", 0.2485, 0.3303, 0.7376]], "relaxed_in": "r²SCAN", "starting_structure": "a calculated one from the Alexandria database"}, "ground_state": {"method": "r²SCAN", "program": "dft", "energy_above_hull_meV_per_atom": 0, "magnetic_order": "none"}, "notes_on_the_results": {"notes": ["Every transition is moved up by 0.35 eV, which without the coupling would make the least direct gap 3.10 eV, as in HSE06. The coupling narrows r²SCAN's least direct gap by 0.67 eV, to 2.09 eV, which the shift makes 2.44 eV. It narrows r²SCAN's band gap by 0.66 eV, and the same change turns the 2.96 eV in HSE06 into 2.30 eV.", "The polarisations' onsets lie close together: their spread, from where one reaches 1 per μm to where all do, is 0.05 eV.", "Up to 9 eV, the mean ε₂, smoothed by 0.1 eV, has peaks of 6.0 at 2.8 eV, 12 at 3.6 eV, 11 at 5.0 eV and 6.6 at 7.5 eV.", "The mean index rises by 0.6992 from 656 to 486 nm, for an Abbe number of 3.0, which doesn't count, since the crystal absorbs at or near those wavelengths.", "Sunlight (AM1.5G) offers 9.0 mA/cm² above the band gap of 2.30 eV, of which a film 500 nm thick on a mirror, with no reflection at its front, absorbs 6.7 by direct transitions. With only the radiative loss of a perfect absorber with that gap, a film's efficiency would be 12.2%.", "Without the coupling, by the same functional and shift, absorption would reach 1 per μm at 3.24 eV, which is 0.28 eV above its band gap of 2.96 eV; the spread between polarisations would be 0.09 eV; the index at 589 nm would be 2.85; the Abbe number would be 8.9; a film's efficiency would be 2.5%."]}, "run_times": {"this_property": ["r²SCAN single point (12 atoms, 36 k-points): 6 s on 4 vCPUs (AMD EPYC).", "HSE06 single point with band energies (12 atoms, 36 k-points, bands at 9 k-points): 17 s on 16 vCPUs (AMD EPYC).", "r²SCAN+SOC single point with band energies (12 atoms, 36 k-points, with a search for the band edges over many further k-points): 11 s on 16 vCPUs (AMD EPYC).", "r²SCAN+SOC single point with independent-particle optics (12 atoms, 36 k-points, 972-point k-mesh for the optics, 236 bands): 6.7 min on 16 vCPUs (Intel Xeon).", "r²SCAN single point with independent-particle optics (12 atoms, 36 k-points, 972-point k-mesh for the optics, 118 bands): 26 s on 16 vCPUs (AMD EPYC).", "r²SCAN single point with independent-particle optics (12 atoms, 4×4×4 k-mesh, 118 bands, k·p interpolation between the k-points): 80 s on 4 vCPUs (AMD EPYC).", "Together these used 2.1 vCPU-hours."]}}